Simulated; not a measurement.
{"formula": "C8H18Cl3FeN2O6", "space_group": "C2", "property": "electric field gradients and quadrupole couplings", "method": {"name": "r²SCAN+U+rVV10 (U = 2.5 eV on Fe)", "program": "dft", "known_error": "In our tests on 74 crystals, none a known magnet or with a U, 83 quadrupole couplings lay typically 10% from the measured ones, but small ones can be far off, and in four salts with nearly degenerate d orbitals Fe's Mössbauer splittings were mostly 1.6 to 3 times too large."}, "notes": ["The gradients are for atoms at rest. Vzz is the tensor's principal value of largest size. A coupling is the size of eQVzz/h, for the isotope's tabulated quadrupole moment Q (Stone, IAEA, INDC(NDS)-0833, 2021). A site's number counts its element's sites in the structure's order.", "The gradients are those of the magnetic state, whose order, uneven filling of the orbitals or slight distortion can give a site a gradient or an asymmetry that the structure's symmetry forbids. Where it makes a site's atoms differ, the largest is given. An NQR line leaves out the hyperfine field of that order, which would split it.", "Our tests had no ²H, and no ¹⁴N in a molecule. Where water or a CH₃, NH₃ or NH₄ group turns, a measured coupling is an average, and can be far smaller.", "The remaining notes are on the crystal's structure and ground state.", "In our tests on oxides, the gap in r²SCAN with a U missed measured ones by 0.5 eV on average, and was about as often too wide as too narrow.", "r²SCAN+U+rVV10 can choose the wrong magnetic order, or give one to a crystal that really has none."], "caution": "Some of these results are doubtful; see the notes after them.", "structure": {"cell": {"a": 9.712, "b": 9.424, "c": 8.297, "beta": 108.91}, "sites": [["N", "4c", 0.1266, -0.0004, 0.6012], ["H", "4c", 0.0219, -0.0111, 0.7868], ["H", "4c", 0.0752, 0.1617, 0.7445], ["H", "4c", 0.0789, 0.5454, 0.7281], ["H", "4c", 0.1076, 0.7859, 0.6617], ["H", "4c", 0.1442, 0.816, 0.4671], ["H", "4c", 0.137, 0.1965, 0.4885], ["H", "4c", 0.2106, 0.0502, 0.4051], ["H", "4c", 0.2113, 0.6391, 0.8537], ["H", "4c", 0.2312, 0.9959, 0.6892], ["Fe", "2a", 0, 0.6261, 0], ["C", "4c", 0.0269, 0.0623, 0.6874], ["C", "4c", 0.0725, 0.3325, 0.0758], ["C", "4c", 0.0816, 0.8507, 0.5477], ["C", "4c", 0.1218, 0.086, 0.4482], ["O", "4c", 0.1116, 0.6044, 0.8329], ["O", "4c", 0.1183, 0.4563, 0.1322], ["O", "4c", 0.1313, 0.2192, 0.1314], ["Cl", "2b", 0, 0.4479, 0.5], ["Cl", "4c", 0.1705, 0.7857, 0.1583]], "relaxed_in": "r²SCAN+U+rVV10 (U = 2.5 eV on Fe)", "starting_structure": "a measured one from the Crystallography Open Database"}, "values": {"sites": {"N": {"Vzz_1e21_V_per_m2": -2.4, "asymmetry": 0.07, "isotope": "14N", "quadrupole_coupling_size_MHz": 1.19, "highest_NQR_line_MHz": 0.911}, "H1": {"Vzz_1e21_V_per_m2": 2.62, "asymmetry": 0.07, "isotope": "2H", "quadrupole_coupling_size_MHz": 0.181, "highest_NQR_line_MHz": 0.139}, "H2": {"Vzz_1e21_V_per_m2": 2.68, "asymmetry": 0.06, "isotope": "2H", "quadrupole_coupling_size_MHz": 0.185, "highest_NQR_line_MHz": 0.142}, "H3": {"Vzz_1e21_V_per_m2": 3.03, "asymmetry": 0.15, "isotope": "2H", "quadrupole_coupling_size_MHz": 0.21, "highest_NQR_line_MHz": 0.165}, "H4": {"Vzz_1e21_V_per_m2": 2.68, "asymmetry": 0.07, "isotope": "2H", "quadrupole_coupling_size_MHz": 0.185, "highest_NQR_line_MHz": 0.142}, "H5": {"Vzz_1e21_V_per_m2": 2.62, "asymmetry": 0.07, "isotope": "2H", "quadrupole_coupling_size_MHz": 0.181, "highest_NQR_line_MHz": 0.139}, "H6": {"Vzz_1e21_V_per_m2": 2.59, "asymmetry": 0.06, "isotope": "2H", "quadrupole_coupling_size_MHz": 0.179, "highest_NQR_line_MHz": 0.137}, "H7": {"Vzz_1e21_V_per_m2": 2.66, "asymmetry": 0.06, "isotope": "2H", "quadrupole_coupling_size_MHz": 0.184, "highest_NQR_line_MHz": 0.14}, "H8": {"Vzz_1e21_V_per_m2": 3.25, "asymmetry": 0.15, "isotope": "2H", "quadrupole_coupling_size_MHz": 0.225, "highest_NQR_line_MHz": 0.177}, "H9": {"Vzz_1e21_V_per_m2": 2.34, "asymmetry": 0.01, "isotope": "2H", "quadrupole_coupling_size_MHz": 0.161, "highest_NQR_line_MHz": 0.122}, "Fe": {"Vzz_1e21_V_per_m2": 1.96, "asymmetry": 0.94}, "C1": {"Vzz_1e21_V_per_m2": 4.0, "asymmetry": 0.48}, "C2": {"Vzz_1e21_V_per_m2": 3.67, "asymmetry": 0.45}, "C3": {"Vzz_1e21_V_per_m2": 3.83, "asymmetry": 0.47}, "C4": {"Vzz_1e21_V_per_m2": 3.92, "asymmetry": 0.46}, "O1": {"Vzz_1e21_V_per_m2": -14.4, "asymmetry": 0.54, "isotope": "17O", "quadrupole_coupling_size_MHz": 8.91, "highest_NQR_line_MHz": 2.54}, "O2": {"Vzz_1e21_V_per_m2": 9.84, "asymmetry": 0.74, "isotope": "17O", "quadrupole_coupling_size_MHz": 6.09, "highest_NQR_line_MHz": 1.68}, "O3": {"Vzz_1e21_V_per_m2": -14.7, "asymmetry": 0.22, "isotope": "17O", "quadrupole_coupling_size_MHz": 9.07, "highest_NQR_line_MHz": 2.7}, "Cl1": {"Vzz_1e21_V_per_m2": 3.28, "asymmetry": 0.47, "Vzz_axis": "at 27° to the line to its nearest atom, an H", "isotope": "35Cl", "quadrupole_coupling_size_MHz": 6.49, "highest_NQR_line_MHz": 3.36}, "Cl2": {"Vzz_1e21_V_per_m2": 8.91, "asymmetry": 0.06, "Vzz_axis": "towards a neighbouring Fe", "isotope": "35Cl", "quadrupole_coupling_size_MHz": 17.6, "highest_NQR_line_MHz": 8.81}}}, "ground_state": {"method": "r²SCAN+U+rVV10", "program": "dft", "energy_above_hull_meV_per_atom": 156, "magnetic_order": "ferromagnetic", "kind_of_order_is_decided_in_this_method": false}, "notes_on_the_results": {"notes": ["By Löwdin's projections, Cl1's p orbital along the axis of Vzz holds 1.82 electrons, and the two across it 1.93 each on average; Cl2's p orbital along the axis of Vzz holds 1.78 electrons, and the two across it 1.92 each on average. These counts move charge from anions to cations, so they compare only between sites with like neighbours, and to about 0.03 electron. In our tests an imbalance of under 0.2 electron followed the gradient poorly.", "Where the asymmetry is near 1, Vzz's sign and axis say little.", "The remaining notes are on the crystal's structure and ground state.", "Its volume ends 5% smaller than in the measured structure from which it began. The calculation leaves out thermal and zero-point expansion.", "The magnetic order is undecided, since the lowest states are too close to rank with confidence."]}, "run_times": {"this_property": ["r²SCAN+U+rVV10 single point with electric field gradients (38 atoms, 128 k-points, spin-polarised): 56 s on 16 vCPUs (AMD EPYC).", "r²SCAN+U+rVV10 single point (38 atoms, 128 k-points, spin-polarised): 76 s on 16 vCPUs (AMD EPYC).", "Together these used 35 vCPU-minutes."]}}